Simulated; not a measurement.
{"material": "amorphous SiO₂/largely crystalline HfO₂ with an oxide layer of 75% Y and 25% B", "family": "dipole layers between amorphous silica and largely crystalline hafnia", "design": {"dopant": "Y", "codopant": "B", "share": 25}, "added_cations_1e14_per_cm2": {"B": 1.81, "Y": 5.44}, "method": "Learned potentials made this structure. NEP89 quenched the two films, and PET-MAD relaxed them, and then, with every mass set to 25 u, melted the middle of the stack at 5000 K, held it at 3200 K for 4.5 ps, cooled it to 1400 K in 9 ps and then to 100 K, and relaxed it. r²SCAN at 500 eV (PAW, Γ point, dipole correction) then relaxed it for up to 12 steps, towards 0.12 eV/Å. Atoms tagged 0 stayed where the potentials put them, and those tagged 2 moved as one body. The undoped stacks' and crystalline oxides' values were calculated beforehand in the DFT code, with the same PAW files. A threshold shift is the vacuum step of a blank, which is the same stack with a layer of HfO₂, less this stack's.", "check_against_measurements": "This method missed its check: for six elements, differences between mean shifts were 0.32 V off, where 0.25 was allowed and predicting no change gives 0.44. That supports a large change's direction, and not its size. The other quantities are unchecked. No measured shift was compared for B. Measured with Y alone, in other stacks: −0.14 V for 0.1 nm of its oxide, and −0.22 V for 0.7 nm (Zheng et al., IEEE Transactions on Electron Devices, 2022).", "limits": "There is no silicon channel, gate metal or fixed charge, and the layer was put at the interface by hand. The potentials have no explicit long-range electrostatics. PET-MAD's energies favour large dipoles more than r²SCAN's do, so it probably exaggerates differences between layers. The slab's free faces can set its gap. The melt's height is fixed by an assumed volume for each oxide, which the added thickness mostly repeats.", "note": "This is one small glass. Its step scatters from glass to glass by 0.6 to 1.2 V, depending on the layer, so only the mean of many is a prediction. A state's shares are as the DFT code divides it among the atoms, and another division would give other shares.", "zero_of_the_shifts": "The blank only adds HfO₂ to HfO₂, which should shift nothing, yet its vacuum step lies 0.26 ± 0.05 V from that of the stack with no layer, for an unknown cause. So the zero of these shifts is unsure by about that much, and those from the blank were mostly more negative than the measured ones.", "threshold_shift_of_all_cells_V": {"mean": -0.289, "standard_error": 0.069, "cells": 127, "mean_from_the_stack_with_no_layer": -0.021}, "r2SCAN": {"vacuum_step_hafnia_less_silica_eV": -0.648, "slab_gap_eV": 4.333, "highest_filled_state_shares": {"O": 0.95, "Si": 0.01, "Hf": 0.03, "B": 0.0, "Y": 0.01}, "lowest_empty_state_shares": {"O": 0.38, "Si": 0.0, "Hf": 0.62, "B": 0.0, "Y": 0.0}, "threshold_shift_V": -0.642, "largest_force_left_eV_per_angstrom": 0.307, "dopants": {"B": {"effective_coordination_number": 2.93, "oxygen_bond_angstrom": 1.375, "share_of_its_oxygens_on_Si": 0.5, "share_of_its_oxygens_on_Hf": 0.17}, "Y": {"effective_coordination_number": 5.63, "oxygen_bond_angstrom": 2.292, "share_of_its_oxygens_on_Si": 0.45, "share_of_its_oxygens_on_Hf": 0.62}}, "Si_O_Si_bridges": 40, "oxygens_on_one_Si": 16, "O_O_bonds": 0}, "structure_from_the_learned_potentials": {"cell_angstrom": [10.5, 10.5, 29.0], "elements": "O Si O Si O O O Si Si Si Si O O O O O O O Si O O O O O O O O Si Si O O O Si Si Si Si O O O O O Si O Si Si O O Si O O O Si Si Si O O Si O O O O O O O O O O Si Si O O Si O O O Hf Hf O O O O Hf Hf O O Hf O O O Hf Hf O Hf O O O O O O Hf Hf Hf O Hf Hf O O O O O O O O O Hf Hf Hf O O O O Hf Hf O O O Hf O O Hf O Hf Hf O Hf O O O O Hf O O O O B Y Y Y O B O O O O Y O O O O Y O Y O O", "tags": "00011100100010000111001100100010110000110000111000011111110011111011111012211122112222122111112111222211121111111112222122222211112121212212222211111111111111111111", "positions_angstrom": [[5.39, 8.342, 5.939], [2.246, 3.444, 6.022], [2.34, 6.485, 8.007], [3.582, 8.912, 11.029], [9.105, 5.281, 10.696], [4.085, 8.888, 15.844], [1.194, 2.421, 5.305], [0.856, 8.887, 6.521], [7.872, 4.328, 10.149], [4.861, 2.137, 6.637], [2.404, 6.354, 6.378], [0.125, 1.775, 7.63], [9.393, 9.418, 10.794], [1.341, 10.381, 6.084], [5.27, 7.155, 8.254], [6.27, 3.005, 6.649], [5.158, 4.375, 8.497], [3.37, 3.667, 10.296], [1.92, 0.922, 11.127], [3.084, 3.75, 16.412], [3.773, 2.955, 5.73], [7.704, 4.504, 8.533], [9.191, 10.297, 13.494], [3.38, 4.108, 13.054], [3.962, 6.274, 6.009], [1.108, 8.76, 8.118], [2.531, 8.037, 10.158], [6.443, 4.4, 7.502], [5.823, 9.786, 6.552], [7.312, 9.922, 5.963], [7.311, 0.358, 10.407], [1.628, 7.661, 5.782], [9.646, 5.596, 14.747], [7.002, 1.84, 11.026], [0.986, 2.712, 8.61], [5.941, 8.342, 9.11], [6.418, 5.698, 6.51], [5.719, 9.681, 8.181], [3.194, 10.497, 10.778], [7.132, 8.596, 13.396], [4.353, 1.982, 8.188], [0.433, 1.247, 6.126], [5.031, 0.62, 6.079], [8.786, 10.09, 6.516], [10.075, 9.615, 12.264], [5.094, 8.554, 10.467], [3.536, 8.568, 12.56], [1.553, 7.498, 9.02], [9.752, 8.802, 6.253], [9.444, 0.815, 5.664], [1.853, 4.984, 5.687], [2.562, 3.716, 11.732], [0.18, 5.116, 10.322], [4.668, 9.594, 17.15], [0.842, 0.048, 11.967], [9.016, 5.37, 13.327], [7.874, 9.652, 14.364], [5.593, 2.4, 10.386], [0.121, 3.906, 9.257], [8.699, 10.322, 8.132], [7.516, 8.327, 9.512], [6.701, 4.892, 11.105], [0.553, 2.278, 14.642], [0.436, 6.597, 9.733], [1.436, 1.669, 9.775], [2.088, 3.343, 7.621], [1.251, 4.666, 11.464], [8.279, 9.811, 9.65], [4.585, 3.108, 9.353], [8.2, 2.764, 10.395], [6.845, 2.098, 12.579], [5.295, 6.881, 6.652], [6.133, 9.084, 17.743], [7.909, 0.651, 23.691], [7.581, 9.401, 21.878], [2.673, 2.564, 14.925], [6.005, 1.841, 15.839], [1.094, 4.063, 20.057], [10.35, 0.656, 23.64], [5.052, 9.407, 21.681], [6.331, 7.664, 20.052], [2.377, 3.913, 18.353], [1.218, 4.15, 22.166], [2.658, 4.149, 23.693], [5.099, 7.655, 23.64], [9.055, 5.901, 23.266], [6.398, 4.2, 20.08], [7.909, 4.15, 23.695], [2.332, 2.4, 21.879], [10.163, 2.25, 19.611], [7.822, 7.525, 17.003], [8.504, 6.111, 15.753], [5.168, 5.611, 16.191], [6.199, 0.751, 20.014], [2.659, 0.65, 23.692], [9.206, 3.882, 19.106], [0.631, 9.856, 17.675], [1.142, 0.558, 19.977], [7.581, 2.402, 21.879], [3.803, 5.9, 23.268], [3.804, 9.399, 23.266], [6.468, 4.152, 22.168], [2.208, 0.961, 16.078], [10.456, 5.783, 19.415], [10.316, 9.481, 19.478], [2.331, 9.401, 21.878], [6.588, 5.712, 17.823], [6.187, 7.242, 15.83], [9.079, 6.308, 18.153], [6.44, 2.674, 17.73], [6.963, 0.34, 14.963], [6.224, 3.931, 15.407], [8.63, 8.994, 15.688], [4.136, 6.395, 17.839], [5.343, 2.553, 19.446], [1.218, 0.651, 22.167], [9.055, 2.401, 23.268], [10.35, 4.156, 23.637], [10.304, 2.408, 21.682], [0.658, 7.658, 19.955], [7.91, 7.65, 23.692], [1.219, 7.651, 22.164], [9.054, 9.4, 23.267], [2.659, 7.649, 23.691], [10.303, 9.41, 21.681], [10.302, 5.91, 21.681], [6.994, 9.497, 19.513], [4.019, 4.33, 19.418], [8.981, 0.59, 19.618], [5.351, 5.878, 19.45], [2.331, 5.899, 21.878], [2.304, 0.629, 18.094], [6.468, 7.651, 22.167], [3.465, 2.021, 18.904], [6.468, 0.65, 22.166], [0.972, 2.357, 18.054], [7.581, 5.9, 21.88], [10.35, 7.656, 23.637], [4.834, 0.694, 16.987], [3.804, 2.4, 23.268], [5.054, 2.406, 21.684], [5.099, 4.155, 23.639], [5.1, 0.652, 23.639], [5.052, 5.909, 21.683], [0.505, 7.897, 14.172], [0.071, 0.165, 15.661], [7.659, 6.601, 12.284], [4.916, 7.886, 14.027], [2.21, 2.156, 12.156], [10.071, 2.859, 15.394], [9.149, 2.139, 16.086], [5.917, 6.027, 13.362], [3.413, 9.395, 18.2], [10.425, 8.134, 12.905], [2.47, 7.418, 16.655], [10.079, 4.241, 15.581], [0.436, 6.62, 14.73], [4.53, 2.075, 14.508], [1.102, 8.836, 14.922], [5.638, 3.893, 13.087], [1.394, 5.679, 17.984], [8.16, 4.213, 17.257], [8.592, 8.754, 18.619], [3.634, 6.372, 15.198]]}, "structure_after_r2SCAN": {"cell_angstrom": [10.5, 10.5, 29.0], "elements": "O Si O Si O O O Si Si Si Si O O O O O O O Si O O O O O O O O Si Si O O O Si Si Si Si O O O O O Si O Si Si O O Si O O O Si Si Si O O Si O O O O O O O O O O Si Si O O Si O O O Hf Hf O O O O Hf Hf O O Hf O O O Hf Hf O Hf O O O O O O Hf Hf Hf O Hf Hf O O O O O O O O O Hf Hf Hf O O O O Hf Hf O O O Hf O O Hf O Hf Hf O Hf O O O O Hf O O O O B Y Y Y O B O O O O Y O O O O Y O Y O O", "tags": "00011100100010000111001100100010110000110000111000011111110011111011111012211122112222122111112111222211121111111112222122222211112121212212222211111111111111111111", "positions_angstrom": [[5.39, 8.342, 5.939], [2.246, 3.444, 6.022], [2.34, 6.485, 8.007], [3.603, 8.954, 10.97], [9.118, 5.324, 10.641], [4.38, 9.051, 15.519], [1.194, 2.421, 5.305], [0.856, 8.887, 6.521], [7.907, 4.342, 10.139], [4.861, 2.137, 6.637], [2.404, 6.354, 6.378], [0.125, 1.775, 7.63], [9.529, 9.382, 10.624], [1.341, 10.381, 6.084], [5.27, 7.155, 8.254], [6.27, 3.005, 6.649], [5.158, 4.375, 8.497], [3.421, 3.657, 10.258], [2.038, 0.915, 11.045], [3.359, 3.789, 16.033], [3.773, 2.955, 5.73], [7.704, 4.504, 8.533], [9.352, 10.339, 13.232], [3.416, 4.149, 12.958], [3.962, 6.274, 6.009], [1.108, 8.76, 8.118], [2.55, 8.066, 10.126], [6.443, 4.4, 7.502], [5.823, 9.786, 6.552], [7.312, 9.922, 5.963], [7.38, 0.328, 10.417], [1.628, 7.661, 5.782], [10.055, 5.539, 14.512], [7.103, 1.822, 10.997], [0.986, 2.712, 8.61], [5.941, 8.342, 9.11], [6.418, 5.698, 6.51], [5.719, 9.681, 8.181], [3.327, 10.546, 10.63], [7.412, 8.54, 13.129], [4.353, 1.982, 8.188], [0.433, 1.247, 6.126], [5.031, 0.62, 6.079], [8.786, 10.09, 6.516], [10.218, 9.552, 12.078], [5.118, 8.535, 10.479], [3.51, 8.686, 12.51], [1.553, 7.498, 9.02], [9.752, 8.802, 6.253], [9.444, 0.815, 5.664], [1.853, 4.984, 5.687], [2.591, 3.722, 11.658], [0.192, 5.121, 10.313], [4.98, 9.684, 16.853], [1.014, -0.044, 11.827], [9.585, 5.042, 13.089], [8.087, 9.64, 14.112], [5.667, 2.415, 10.39], [0.121, 3.906, 9.257], [8.699, 10.322, 8.132], [7.521, 8.323, 9.458], [6.787, 4.896, 11.16], [0.731, 2.398, 14.401], [0.453, 6.604, 9.742], [1.483, 1.688, 9.749], [2.088, 3.343, 7.621], [1.3, 4.661, 11.402], [8.309, 9.771, 9.621], [4.635, 3.088, 9.344], [8.257, 2.773, 10.341], [6.99, 2.09, 12.547], [5.295, 6.881, 6.652], [6.48, 9.295, 17.388], [8.273, 0.73, 23.241], [7.945, 9.48, 21.428], [2.86, 2.607, 14.588], [6.223, 1.849, 15.498], [1.423, 4.129, 19.614], [10.714, 0.734, 23.19], [5.416, 9.486, 21.232], [6.741, 7.741, 19.599], [2.718, 3.972, 17.958], [1.582, 4.23, 21.717], [3.022, 4.228, 23.243], [5.463, 7.734, 23.19], [9.418, 5.98, 22.817], [6.755, 4.27, 19.614], [8.273, 4.23, 23.246], [2.695, 2.48, 21.429], [10.505, 2.285, 19.177], [8.164, 7.55, 16.628], [8.723, 6.301, 15.068], [5.524, 5.765, 15.688], [6.566, 0.838, 19.597], [3.023, 0.729, 23.243], [9.532, 3.929, 18.757], [1.038, 9.859, 17.274], [1.481, 0.633, 19.545], [7.945, 2.481, 21.43], [4.167, 5.979, 22.818], [4.168, 9.478, 22.817], [6.832, 4.231, 21.718], [2.451, 0.955, 15.657], [10.786, 5.822, 18.956], [10.701, 9.512, 19.048], [2.695, 9.48, 21.428], [6.922, 5.782, 17.348], [6.483, 7.474, 15.526], [9.456, 6.261, 17.575], [6.734, 2.629, 17.363], [7.06, 0.228, 14.688], [6.464, 3.895, 15.101], [8.937, 9.078, 15.402], [4.513, 6.558, 17.46], [5.633, 2.621, 19.069], [1.582, 0.73, 21.718], [9.419, 2.48, 22.818], [10.714, 4.235, 23.187], [10.668, 2.487, 21.233], [1.015, 7.697, 19.504], [8.273, 7.73, 23.242], [1.583, 7.73, 21.715], [9.418, 9.48, 22.817], [3.022, 7.728, 23.241], [10.667, 9.489, 21.231], [10.666, 5.988, 21.232], [7.429, 9.615, 19.106], [4.385, 4.422, 18.952], [9.315, 0.609, 19.156], [5.706, 5.987, 19.004], [2.695, 5.978, 21.428], [2.686, 0.706, 17.662], [6.832, 7.73, 21.717], [3.726, 2.125, 18.592], [6.832, 0.729, 21.716], [1.288, 2.396, 17.607], [7.945, 5.979, 21.431], [10.714, 7.735, 23.188], [4.955, 0.808, 16.706], [4.168, 2.479, 22.819], [5.417, 2.485, 21.234], [5.463, 4.234, 23.19], [5.464, 0.731, 23.189], [5.416, 5.988, 21.233], [0.759, 7.868, 13.936], [0.334, 0.208, 15.339], [7.974, 6.386, 12.59], [5.122, 8.07, 13.748], [2.32, 2.14, 12.098], [10.269, 2.913, 15.208], [9.311, 2.158, 15.8], [6.058, 5.943, 13.498], [3.731, 9.422, 17.894], [10.539, 8.067, 12.724], [2.788, 7.554, 16.425], [10.311, 4.289, 15.557], [0.815, 6.584, 14.488], [4.72, 2.085, 14.188], [1.312, 8.858, 14.628], [5.688, 3.836, 12.91], [1.756, 5.755, 17.597], [8.361, 4.162, 16.982], [8.993, 8.736, 18.225], [3.887, 6.556, 14.891]]}, "run_times": ["melt and quench of 2 cells with the learned potential PET-MAD, 64 runs (164 atoms): 1,966 to 5,581 s each on 4 vCPUs (AMD EPYC, Intel Xeon).", "r²SCAN relaxation, 127 runs (164 atoms): 121 to 955 s each on 16 vCPUs (AMD EPYC, Intel Xeon).", "HSE06 single point, 4 runs (164 atoms): 541 to 671 s each on 16 vCPUs (AMD EPYC)."]}